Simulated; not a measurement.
{"formula": "Mg3Rh3Sn", "space_group": "R-3m", "property": "electric field gradients and quadrupole couplings", "method": {"name": "r²SCAN", "program": "dft", "known_error": "In our tests on 74 crystals, 83 quadrupole couplings of various elements lay typically 10% from the measured ones, and within 25% four times in five, though small ones can be far off."}, "notes": ["The gradients are for atoms at rest. Vzz is the tensor's principal value of largest size. A coupling is the size of eQVzz/h, for the isotope's tabulated quadrupole moment Q (Stone, IAEA, INDC(NDS)-0833, 2021).", "Spin–orbit coupling is left out, which can move the gradients at and beside Sn. In our tests it moved some heavy elements' by next to nothing, and Bi's in Bi₂Se₃ by over half."], "caution": "Some of these results are doubtful; see the notes after them.", "values": {"sites": {"Mg": {"Vzz_1e21_V_per_m2": 2.41, "asymmetry": 0.23, "Vzz_axis": "at 71° to its shortest bond (to Rh)", "isotope": "25Mg", "quadrupole_coupling_size_MHz": 11.6, "highest_NQR_line_MHz": 3.44}, "Rh": {"Vzz_1e21_V_per_m2": 3.85, "asymmetry": 0.54}, "Sn": {"Vzz_1e21_V_per_m2": 14.7, "asymmetry": 0.0}}}, "structure": {"cell": {"a": 8.756, "c": 5.388}, "sites": [["Mg", "9d", 0.5, 0, 0.5], ["Rh", "9e", 0.5, 0, 0], ["Sn", "3b", 0, 0, 0.5]], "relaxed_in": "r²SCAN", "starting_structure": "a calculated one from the Alexandria database"}, "ground_state": {"method": "r²SCAN", "program": "dft", "energy_above_hull_meV_per_atom": 7, "magnetic_order": "none"}, "notes_on_the_results": {"notes": ["At Rh and Sn, a coarser mesh of k-points may change the gradient by up to a quarter, or by 0.04 × 10²¹ V/m² where it is small."]}, "run_times": {"this_property": ["r²SCAN single point with electric field gradients (7 atoms, 15×15×15 k-mesh): 11 s on 16 vCPUs (AMD EPYC).", "r²SCAN single point with electric field gradients (7 atoms, 12×12×12 k-mesh): 24 s on 4 vCPUs (AMD EPYC).", "Together these used 4.5 vCPU-minutes."]}}